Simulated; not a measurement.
{"step": "HCHO* → HCO* + H*", "covered_by": "hfac*, 2 in the cell, or 1.3 a nm²", "abbreviations": {"hfac": "hexafluoroacetylacetonate, C5HO2F6"}, "face": "Rh(111)", "about": "Part of a network of reactions for the thermal atomic layer deposition of Rh on itself. The slab was cut from the crystal at rev-vdW-DF2's lattice (a = 3.811 Å), and is 6.6 Å thick, with its lowest 50% of atoms held. In rev-vdW-DF2's tests of this slab with Cl, CO and an adatom, a finer k-mesh than the energies' moved an energy of adsorption by up to 0.01 eV (0.6%), a wider cell (where the site was the same) by 0.04 eV (2.1%), and more held layers by 0.06 eV (3.0%), where the percentages are of those energies' mean size. The clean slab has no moment in rev-vdW-DF2, but r²SCAN+rVV10 has a magnetic state that is 3 meV an atom lower, which isn't used.", "method": "Plane-wave PAW DFT in our DFT code. rev-vdW-DF2 made the structures and vibrations, from starts that learned potentials proposed, and r²SCAN+rVV10, optB88-vdW and RPBE are single points on those structures. optB88-vdW is close kin to rev-vdW-DF2, so their agreement shows little. RPBE has no dispersion, so it binds large fragments too weakly, to the slab and to each other. A star marks what is adsorbed. Energies are electronic, with no zero-point energy unless they say so. PET-MAD ran with D3 dispersion. The slab is Rh100, with its lowest 50 atoms held, in a cell of 1.57 nm² by 25 Å, with a dipole correction. Its k-mesh is 2×2 shifted for structures and 3×3 for energies, which are extrapolated from a Gaussian smearing of 0.2 eV. Each energy had a search for lower electronic states. rev-vdW-DF2's also tested for a magnet, and the other methods have spin only where it found one. In a bond or a structure the slab's atoms are marked (s) and the layer's (l), and z is from the slab's highest atom under the layer alone. Atoms count as bonded within 1.22 times the sum of their covalent radii plus 0.1 Å, and hollows of different stacking aren't told apart. Wavenumbers are with the slab held still, so by the reduced mass the stretch of a bond to one of its atoms is too low, by up to about half where that atom is much the lighter. The layer is held still too, so the stretch of a heavy atom's bond to one of its light atoms can be several times too low. The layer's copies are spectators, and whatever the equation names is added to them. Every structure has that same count, which stay whole on the slab but are arranged anew, and its energy is taken against the layer alone, as its own search arranged it, which needn't be the lowest way. What is added can squeeze the spectators into the rest of a small cell, which can cost more than on a wide face at this coverage. Only a metal atom that is added, bare or in a complex, may bond to spectators, and not if one of its ligands is their like. Any other bond to one counts as another species, and so as another step. Whether such a layer would form, or last at a process's temperature, isn't tested here. Each reactant and product is at its lowest found, in a cell of its own with the whole layer.", "the_layer_alone_in_rev-vdW-DF2": {"copies_by_their_bonds": {"C to 1 Rh (×3); O to 1 Rh; O to 2 Rh": 2}}, "search": "The learned potential PET-MAD began 18 scans and 40 guesses with the bonds half made, tried tops in 64 further arrangements of the spectators, and refined the lowest. DFT tried 3 of its lowest paths, and a lower one may exist. Moves between sites, of the spectators too, are taken to be faster than the step.", "known_errors": ["Against 15 barriers of small molecules on Ru, Rh, Ir and NiAl, derived from measurements (three are those of functionals that match molecular beams, one of them RPBE), the mean absolute error was 0.41 eV (46% of the mean size) in rev-vdW-DF2, 0.50 (55%) in r²SCAN+rVV10, 0.35 (39%) in optB88-vdW and 0.16 (18%) in RPBE. On average rev-vdW-DF2 put the 7 from the gas 0.56 eV (77%) too low, the 5 splittings on the surface 0.29 eV (31%) too low and the 3 recombinations 0.28 eV (22%) too high. In rev-vdW-DF2, 29 differences between them of over 0.2 eV (0.87 on average) were 58% off, and 86% had the right sign. So rev-vdW-DF2 missed our pass mark (0.2 eV and 25%, with differences under 50% off and 85% right in sign). RPBE met it. Trends between faces are barely tested. No measured case had a halogen, a precursor or a large ligand, or was on Mo or a silicide.", "That check is of clean faces. Among spectators only two values were checked, water's binding among O on Ru and CO's barrier to burning among O on Rh (with 0.44 of a layer, against the measured 0.5), and the mean absolute error was 0.18 eV (20% of the mean size) in rev-vdW-DF2, 0.33 (37%) in r²SCAN+rVV10, 0.18 (21%) in optB88-vdW and 0.27 (30%) in RPBE. These are too few for a pass.", "A lower arrangement may exist. A fragment that is no step's reactant has seldom had such a start.", "Of 161 random states and tops on covered faces, a search twice as long from another seed found one lower by over 0.1 eV for 29 (18%), by 1.12 eV at most, and only a higher one for 25. It found one for 1 of the 2 that had none.", "In 14 random cases with no spin in the narrower cells, VASP's r²SCAN+rVV10 gave the saddles' heights over their two ends within 0.008 eV of this program's on average (1.0% of their mean size), and 0.04 eV at worst."], "outcome": "The top is a saddle that was converged on DFT's forces, with a negative curvature along its mode. DFT relaxations from its two sides gave the structures before and after it. Those could stop at 0.05 eV/Å, so either may be a shelf and no true minimum.", "top_above_the_reactants_eV": {"covered": {"rev-vdW-DF2": 0.14, "r²SCAN+rVV10": 0.12, "optB88-vdW": 0.22, "RPBE": 0.14, "range": "0.10 eV, 65% of their mean size (0.10 eV without RPBE)"}, "clean": {"rev-vdW-DF2": 0.13, "r²SCAN+rVV10": 0.11, "optB88-vdW": 0.22, "RPBE": 0.14}}, "top_above_the_free_molecule_eV": {"covered": {"rev-vdW-DF2": -1.07, "r²SCAN+rVV10": -1.34, "optB88-vdW": -0.99, "RPBE": -0.19, "range": "1.15 eV, 128% of their mean size (0.35 eV without RPBE)", "signs": "agree"}, "clean": {"rev-vdW-DF2": -1.0, "r²SCAN+rVV10": -1.29, "optB88-vdW": -0.9, "RPBE": -0.21}}, "top_above_the_products_eV": {"covered": {"rev-vdW-DF2": 0.61, "r²SCAN+rVV10": 0.63, "optB88-vdW": 0.6, "RPBE": 0.59, "range": "0.04 eV, 7% of their mean size (0.03 eV without RPBE)"}}, "reaction_energy_eV": {"covered": {"rev-vdW-DF2": -0.47, "r²SCAN+rVV10": -0.51, "optB88-vdW": -0.38, "RPBE": -0.45, "range": "0.13 eV, 29% of their mean size (0.13 eV without RPBE)", "signs": "agree"}}, "rise_of_the_top_from_the_clean_face_eV": {"rev-vdW-DF2": -0.07, "r²SCAN+rVV10": -0.05, "optB88-vdW": -0.09, "RPBE": 0.01, "range": "0.10 eV, of values near zero (0.04 eV without RPBE)", "signs": "too near zero to tell"}, "rates": {"about": "By transition-state theory, at kT/h over the highest in free energy of the top and the two sides, with no tunnelling, diffusion or count of equivalent paths. Where two fragments meet, a constant is per site, and is to be multiplied by both coverages. The adsorbate's atoms vibrate harmonically on a rigid slab, with imaginary modes and those under 50 cm⁻¹ raised to that, which understates the entropy of what is loosely bound. They leave out the layer's own vibrations and the entropy of its arrangements.", "°C": [200, 300, 400], "forward": {"rev-vdW-DF2_zero_point_change_to_the_top_eV": -0.15, "rev-vdW-DF2_prefactor_over_the_top_at_300_°C_per_s": "9.8e+12", "log10_rate_constant_per_s": {"rev-vdW-DF2": [13.0, 13.0, 13.1], "r²SCAN+rVV10": [13.0, 13.1, 13.1], "optB88-vdW": [12.1, 12.3, 12.5], "RPBE": [13.0, 13.1, 13.1], "range": [0.9, 0.8, 0.6], "range_without_RPBE": [0.9, 0.8, 0.6]}}, "backward": {"rev-vdW-DF2_zero_point_change_to_the_top_eV": 0.01, "rev-vdW-DF2_prefactor_over_the_top_at_300_°C_per_s": "8.7e+12", "log10_rate_constant_per_s": {"rev-vdW-DF2": [6.3, 7.5, 8.4], "r²SCAN+rVV10": [5.8, 7.1, 8.1], "optB88-vdW": [6.4, 7.6, 8.4], "RPBE": [6.5, 7.6, 8.5], "range": [0.7, 0.5, 0.4], "range_without_RPBE": [0.6, 0.5, 0.3]}}, "from_the_gas": {"about": "Of an ideal gas that is trapped at every collision, and then either leaves or takes this step, on 15 sites a nm². It assumes a free way to where the path begins, which may be a ready hole in the layer, so the real chance may be orders of magnitude lower.", "collisions_per_site_and_s_at_10_Pa": [15000.0, 13000.0, 12000.0], "log10_chance_per_collision_if_the_way_in_is_free": {"rev-vdW-DF2": [0.0, 0.0, 0.0], "r²SCAN+rVV10": [0.0, 0.0, 0.0], "optB88-vdW": [0.0, 0.0, 0.0], "RPBE": [-1.6, -1.9, -2.2], "range": [1.6, 1.9, 2.2], "range_without_RPBE": [0.0, 0.0, 0.0]}}}, "in_rev-vdW-DF2": {"apart": {"HCHO*": "C to 1 Rh; O to 2 Rh", "HCO*": "C to 2 Rh; O to 1 Rh", "H*": "H to 3 Rh"}, "along_the_path": {"before": {"eV_against_the_top_on_the_structures_mesh": -0.02, "parting_C1–H3_Å": 1.24, "bonded": "C to 2 Rh; H to 1 Rh; O to 1 Rh"}, "top": {"eV_against_the_top_on_the_structures_mesh": 0.0, "parting_C1–H3_Å": 1.43, "bonded": "C to 2 Rh; H to 1 Rh; O to 1 Rh"}, "after": {"eV_against_the_top_on_the_structures_mesh": -0.59, "parting_C1–H3_Å": 3.01, "bonded": "C to 2 Rh; H to 3 Rh; O to 1 Rh"}}, "at_the_top": {"bonds_to_the_slab_Å": {"C1–Rh(s)": [2.12, 2.2], "H3–Rh(s)": [1.65], "O4–Rh(s)": [2.06]}, "own_bonds_Å": {"C1–H2": 1.11, "C1–O4": 1.3}, "bader_charge_e": -0.32, "bader_charges_e": {"C1": 0.52, "H2": 0.12, "H3": 0.01, "O4": -0.96}, "work_function_eV": {"the_layer_alone": 5.93, "with_it": 5.87}, "wavenumbers_cm-1": "505i 163 211 265 361 495 692 922 1174 1217 1796 2875", "to_the_nearest_spectators_Å": ["H2–O(l) 2.69", "H3–F(l) 2.81"], "structure_Å": "C1 0.00 0.00 1.49; H2 -0.36 -0.69 2.28; H3 1.35 -0.48 1.51; O4 -0.03 1.27 1.76; Rh(s) -1.26 -0.40 -0.17; Rh(s) 1.41 -0.44 -0.14; Rh(s) 0.07 1.95 -0.18; O(l) -1.38 -3.05 1.49; F(l) 3.94 -0.37 2.59"}}, "notes": ["Some of the clean face's values are from a cell of another width."], "doubts": ["The barrier to getting through the layer from the gas has no estimate here, and may be what limits this step."], "run_times": ["a search for a fragment's layers with the learned potential PET-MAD (184 atoms): 4,902 s on 16 vCPUs (AMD EPYC).", "anneals by molecular dynamics, and relaxations with a learned potential, and not DFT (128 atoms): 99 s on one shared H100.", "relaxations with a learned potential, and not DFT (128 atoms): 2 s on one shared H100.", "rev-vdW-DF2 relaxation of a slab in our DFT code, 4 runs (128 atoms): 282 to 428 s each on 16 vCPUs (AMD EPYC).", "rev-vdW-DF2 single point on a slab in our DFT code, with a search for lower electronic states, 4 runs (128 to 132 atoms): 104 to 2,424 s each on 16 vCPUs (AMD EPYC, Intel Xeon).", "a search for a fragment's poses with the learned potential PET-MAD (104 atoms): 152 s on 16 vCPUs (Intel Xeon).", "a search for a step's saddles with the learned potential PET-MAD, 2 runs (104 to 132 atoms): 1,037 to 1,742 s each on 16 vCPUs (Intel Xeon).", "a search for a fragment's poses among spectators with the learned potential PET-MAD (132 atoms): 498 s on 16 vCPUs (Intel Xeon).", "rev-vdW-DF2 search for a saddle and its ends in our DFT code, with the learned potential PET-MAD choosing the steps (132 atoms): 4,645 s on 16 vCPUs (Intel Xeon).", "r²SCAN+rVV10 single point on a slab in our DFT code, with a search for lower electronic states, 2 runs (128 to 132 atoms): 395 to 762 s each on 16 vCPUs (AMD EPYC, Intel Xeon).", "optB88-vdW single point on a slab in our DFT code, with a search for lower electronic states, 2 runs (128 to 132 atoms): 163 to 548 s each on 16 vCPUs (AMD EPYC, Intel Xeon).", "RPBE single point on a slab in our DFT code, with a search for lower electronic states, 2 runs (128 to 132 atoms): 91 to 178 s each on 16 vCPUs (AMD EPYC, Intel Xeon).", "rev-vdW-DF2 force constants of an adsorbate by finite differences in our DFT code (132 atoms): 1,353 s on 16 vCPUs (Intel Xeon)."]}